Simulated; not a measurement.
{"material": "amorphous SiO₂/largely crystalline HfO₂ with an oxide layer of 75% W and 25% Rb", "family": "dipole layers between amorphous silica and largely crystalline hafnia", "design": {"dopant": "W", "codopant": "Rb", "share": 25}, "added_cations_1e14_per_cm2": {"Rb": 1.81, "W": 5.44}, "method": "Learned potentials made this structure. NEP89 quenched the two films, and PET-MAD relaxed them, and then, with every mass set to 25 u, melted the middle of the stack at 5000 K, held it at 3200 K for 4.5 ps, cooled it to 1400 K in 9 ps and then to 100 K, and relaxed it. r²SCAN at 500 eV (PAW, Γ point, dipole correction) then relaxed it for up to 12 steps, towards 0.12 eV/Å. Atoms tagged 0 stayed where the potentials put them, and those tagged 2 moved as one body. The undoped stacks' and crystalline oxides' values were calculated beforehand in the DFT code, with the same PAW files. A threshold shift is the vacuum step of a blank, which is the same stack with a layer of HfO₂, less this stack's.", "check_against_measurements": "This method missed its check: for six elements, differences between mean shifts were 0.32 V off, where 0.25 was allowed and predicting no change gives 0.44. That supports a large change's direction, and not its size. The other quantities are unchecked. No measured shift was compared for Rb. No measured shift was compared for W.", "limits": "There is no silicon channel, gate metal or fixed charge, and the layer was put at the interface by hand. The potentials have no explicit long-range electrostatics. PET-MAD's energies favour large dipoles more than r²SCAN's do, so it probably exaggerates differences between layers. The slab's free faces can set its gap. The melt's height is fixed by an assumed volume for each oxide, which the added thickness mostly repeats.", "note": "This is one small glass. Its step scatters from glass to glass by 0.6 to 1.2 V, depending on the layer, so only the mean of many is a prediction. A state's shares are as the DFT code divides it among the atoms, and another division would give other shares.", "zero_of_the_shifts": "The blank only adds HfO₂ to HfO₂, which should shift nothing, yet its vacuum step lies 0.26 ± 0.05 V from that of the stack with no layer, for an unknown cause. So the zero of these shifts is unsure by about that much, and those from the blank were mostly more negative than the measured ones.", "threshold_shift_of_all_cells_V": {"mean": -0.943, "standard_error": 0.091, "cells": 125, "mean_from_the_stack_with_no_layer": -0.665}, "r2SCAN": {"vacuum_step_hafnia_less_silica_eV": -0.989, "slab_gap_eV": 2.981, "highest_filled_state_shares": {"Si": 0.0, "O": 0.95, "Hf": 0.03, "W": 0.02, "Rb": 0.0}, "lowest_empty_state_shares": {"Si": 0.02, "O": 0.38, "Hf": 0.0, "W": 0.6, "Rb": 0.0}, "threshold_shift_V": -0.519, "largest_force_left_eV_per_angstrom": 0.1, "dopants": {"Rb": {"effective_coordination_number": 7.14, "oxygen_bond_angstrom": 3.097, "share_of_its_oxygens_on_Si": 0.29, "share_of_its_oxygens_on_Hf": 0.43}, "W": {"effective_coordination_number": 4.52, "oxygen_bond_angstrom": 1.841, "share_of_its_oxygens_on_Si": 0.12, "share_of_its_oxygens_on_Hf": 0.58}}, "Si_O_Si_bridges": 46, "oxygens_on_one_Si": 4, "O_O_bonds": 0}, "structure_from_the_learned_potentials": {"cell_angstrom": [10.5, 10.5, 31.0], "elements": "Si O O O O O O Si O Si O O Si O Si Si O O O O O O O Si O Si Si Si O Si O O Si O Si O O O Si Si O O O O O O Si Si O O O O O O Si Si O O O O O Si Si O O O O Si O Si O Si O Hf Hf O Hf Hf Hf O O Hf Hf O O Hf Hf O Hf O O O O O O O Hf O Hf Hf O O O Hf O O O O O O Hf O O Hf O O O Hf O O O Hf O O O Hf O Hf O O O O O O O Hf Hf O Hf Hf O O O O W O O O O W W O Rb O Rb O O O O O O W O O W O O W O O O", "tags": "000101010101000101100110101010011100000101101001111000110010110010111110122221212221221211212122211112212211221111111222222112211121212112212111111111111111111111111111111", "positions_angstrom": [[4.192, 7.309, 6.578], [10.113, 2.678, 7.254], [5.676, 0.878, 5.456], [4.107, 5.132, 12.659], [7.445, 2.252, 6.962], [2.382, 5.932, 11.025], [2.158, 2.069, 6.733], [6.784, 7.876, 11.869], [2.629, 6.923, 6.351], [1.409, 2.196, 12.802], [1.363, 6.406, 8.679], [3.602, 3.502, 10.564], [7.486, 5.762, 8.913], [6.693, 7.176, 8.8], [5.198, 10.013, 6.275], [8.321, 0.325, 10.11], [8.448, 8.192, 6.712], [7.56, 5.08, 10.362], [8.384, 7.882, 11.473], [10.499, 6.681, 6.311], [5.989, 3.708, 5.588], [2.834, 1.908, 13.535], [0.412, 7.683, 10.77], [3.377, 1.341, 7.528], [10.181, 9.063, 12.992], [1.363, 6.176, 7.051], [9.669, 0.114, 12.742], [5.959, 2.256, 6.339], [6.521, 9.035, 12.949], [1.162, 3.162, 7.414], [6.44, 9.789, 7.297], [8.744, 4.415, 12.569], [1.027, 6.272, 10.228], [9.573, 0.219, 11.125], [8.837, 1.728, 7.559], [5.156, 6.067, 6.219], [8.263, 9.516, 9.115], [6.666, 4.734, 7.959], [5.213, 7.354, 9.416], [10.278, 4.857, 12.314], [4.788, 8.552, 5.672], [5.382, 0.842, 13.278], [4.744, 5.899, 10.065], [4.737, 2.256, 7.439], [6.98, 0.428, 11.073], [1.644, 3.34, 8.97], [6.424, 5.077, 6.364], [6.728, 0.139, 12.691], [8.197, 0.472, 13.359], [3.868, 0.421, 15.524], [0.819, 3.741, 12.901], [8.926, 6.031, 8.229], [8.643, 1.626, 9.167], [3.774, 10.405, 6.945], [4.199, 1.382, 14.304], [7.336, 4.919, 11.95], [4.245, 7.67, 8.176], [7.83, 5.786, 5.864], [5.616, 8.223, 10.743], [1.404, 4.589, 6.728], [10.302, 6.407, 12.936], [9.914, 7.762, 12.052], [8.938, 6.659, 6.719], [8.978, 0.225, 6.947], [0.325, 1.09, 13.298], [2.813, 1.052, 9.026], [0.01, 5.086, 10.712], [2.495, 2.413, 9.978], [1.656, 1.874, 11.23], [3.747, 5.071, 11.059], [6.675, 6.355, 12.445], [8.029, 9.513, 7.504], [4.702, 10.122, 18.527], [9.572, 1.569, 25.117], [4.324, 9.402, 24.016], [0.825, 7.963, 25.54], [6.073, 1.567, 25.118], [0.694, 3.307, 20.171], [9.572, 6.818, 25.116], [4.44, 9.696, 21.578], [2.574, 8.286, 23.724], [7.822, 9.405, 24.019], [2.573, 6.815, 25.113], [4.244, 1.796, 21.67], [0.82, 5.523, 25.483], [0.823, 4.152, 24.014], [6.051, 5.901, 21.422], [7.818, 5.525, 25.49], [2.652, 0.608, 21.302], [0.84, 9.712, 21.883], [7.824, 2.717, 25.543], [7.755, 7.055, 21.582], [6.073, 3.038, 23.728], [2.447, 9.741, 19.801], [7.824, 7.966, 25.544], [4.322, 7.964, 25.542], [7.821, 4.155, 24.017], [9.462, 4.591, 19.917], [4.132, 8.458, 19.733], [6.016, 0.662, 21.442], [7.84, 9.578, 21.811], [2.573, 3.035, 23.722], [4.321, 2.714, 25.542], [0.823, 8.447, 20.219], [7.818, 0.276, 25.492], [9.561, 0.316, 23.532], [6.137, 4.617, 19.927], [4.339, 4.487, 21.845], [0.825, 2.714, 25.541], [2.568, 0.311, 23.531], [2.554, 5.898, 21.41], [1.893, 5.886, 17.035], [9.626, 0.857, 17.491], [3.315, 0.808, 17.561], [9.609, 9.832, 19.95], [9.526, 2.096, 20.055], [5.004, 1.984, 17.54], [0.823, 9.402, 24.015], [9.572, 8.29, 23.728], [6.068, 0.315, 23.532], [0.82, 0.273, 25.485], [4.323, 4.153, 24.015], [2.569, 5.561, 23.53], [7.782, 1.712, 21.747], [4.891, 2.853, 14.745], [6.073, 6.815, 25.116], [6.067, 5.564, 23.53], [4.286, 3.357, 20.084], [2.452, 4.423, 20.081], [0.78, 6.962, 21.663], [4.323, 0.272, 25.487], [0.386, 3.287, 18.133], [6.074, 8.288, 23.728], [5.948, 2.106, 20.013], [9.56, 5.565, 23.531], [7.801, 3.187, 20.235], [9.626, 0.679, 21.448], [9.572, 3.039, 23.728], [2.573, 1.566, 25.115], [9.512, 5.858, 21.461], [4.322, 5.522, 25.486], [0.683, 4.455, 21.901], [7.817, 4.483, 21.922], [4.356, 6.99, 21.322], [6.449, 1.028, 18.111], [4.222, 7.298, 17.839], [9.435, 7.398, 19.998], [1.396, 0.219, 17.039], [4.122, 5.484, 15.331], [9.738, 9.526, 17.466], [3.612, 5.768, 17.112], [9.698, 9.043, 15.818], [9.24, 5.202, 16.82], [7.608, 2.427, 18.231], [1.832, 8.633, 15.039], [2.392, 2.465, 16.637], [6.993, 0.181, 16.732], [6.256, 3.855, 12.525], [0.97, 1.738, 21.503], [4.125, 4.441, 18.151], [6.264, 7.861, 19.823], [5.252, 4.485, 14.072], [6.982, 10.364, 19.68], [8.252, 8.673, 18.192], [7.924, 8.558, 20.164], [10.369, 2.704, 15.443], [2.447, 7.245, 19.824], [0.627, 2.054, 16.845], [0.549, 8.478, 18.131], [2.836, 1.868, 19.475], [6.658, 5.055, 14.871]]}, "structure_after_r2SCAN": {"cell_angstrom": [10.5, 10.5, 31.0], "elements": "Si O O O O O O Si O Si O O Si O Si Si O O O O O O O Si O Si Si Si O Si O O Si O Si O O O Si Si O O O O O O Si Si O O O O O O Si Si O O O O O Si Si O O O O Si O Si O Si O Hf Hf O Hf Hf Hf O O Hf Hf O O Hf Hf O Hf O O O O O O O Hf O Hf Hf O O O Hf O O O O O O Hf O O Hf O O O Hf O O O Hf O O O Hf O Hf O O O O O O O Hf Hf O Hf Hf O O O O W O O O O W W O Rb O Rb O O O O O O W O O W O O W O O O", "tags": "000101010101000101100110101010011100000101101001111000110010110010111110122221212221221211212122211112212211221111111222222112211121212112212111111111111111111111111111111", "positions_angstrom": [[4.192, 7.309, 6.578], [10.113, 2.678, 7.254], [5.676, 0.878, 5.456], [4.133, 5.139, 12.586], [7.445, 2.252, 6.962], [2.377, 5.927, 11.0], [2.158, 2.069, 6.733], [6.778, 7.893, 11.88], [2.629, 6.923, 6.351], [1.4, 2.224, 12.726], [1.363, 6.406, 8.679], [3.591, 3.483, 10.546], [7.486, 5.762, 8.913], [6.693, 7.176, 8.8], [5.198, 10.013, 6.275], [8.315, 0.33, 10.11], [8.448, 8.192, 6.712], [7.572, 5.1, 10.358], [8.371, 7.906, 11.466], [10.499, 6.681, 6.311], [5.989, 3.708, 5.588], [2.85, 1.951, 13.384], [0.412, 7.708, 10.747], [3.377, 1.341, 7.528], [10.185, 9.099, 12.941], [1.363, 6.176, 7.051], [9.658, 0.152, 12.748], [5.959, 2.256, 6.339], [6.507, 9.064, 12.947], [1.162, 3.162, 7.414], [6.44, 9.789, 7.297], [8.763, 4.418, 12.55], [1.023, 6.289, 10.222], [9.562, 0.257, 11.131], [8.837, 1.728, 7.559], [5.156, 6.067, 6.219], [8.263, 9.516, 9.115], [6.666, 4.734, 7.959], [5.213, 7.354, 9.416], [10.283, 4.883, 12.288], [4.788, 8.552, 5.672], [5.374, 0.897, 13.26], [4.735, 5.887, 10.016], [4.737, 2.256, 7.439], [6.968, 0.426, 11.06], [1.644, 3.34, 8.97], [6.424, 5.077, 6.364], [6.716, 0.174, 12.687], [8.182, 0.515, 13.34], [3.736, 0.602, 15.474], [0.873, 3.781, 12.784], [8.926, 6.031, 8.229], [8.643, 1.626, 9.167], [3.774, 10.405, 6.945], [4.175, 1.495, 14.236], [7.363, 4.932, 11.94], [4.245, 7.67, 8.176], [7.83, 5.786, 5.864], [5.602, 8.206, 10.755], [1.404, 4.589, 6.728], [10.282, 6.436, 12.91], [9.91, 7.792, 12.022], [8.938, 6.659, 6.719], [8.978, 0.225, 6.947], [0.313, 1.148, 13.31], [2.813, 1.052, 9.026], [-0.02, 5.126, 10.683], [2.484, 2.402, 9.969], [1.59, 1.841, 11.167], [3.742, 5.061, 11.018], [6.689, 6.364, 12.467], [8.029, 9.513, 7.504], [4.628, 10.647, 18.242], [9.461, 2.118, 24.704], [4.214, 9.952, 23.603], [0.715, 8.512, 25.127], [5.962, 2.116, 24.704], [0.607, 3.83, 19.794], [9.461, 7.368, 24.702], [4.309, 10.223, 21.192], [2.463, 8.835, 23.31], [7.711, 9.954, 23.606], [2.463, 7.364, 24.7], [4.09, 2.314, 21.27], [0.709, 6.072, 25.069], [0.712, 4.701, 23.601], [5.961, 6.408, 21.018], [7.707, 6.074, 25.076], [2.488, 1.14, 20.925], [0.762, 10.246, 21.451], [7.714, 3.266, 25.13], [7.631, 7.602, 21.147], [5.963, 3.587, 23.314], [2.347, 10.34, 19.299], [7.714, 8.516, 25.13], [4.212, 8.513, 25.128], [7.711, 4.704, 23.604], [9.354, 5.138, 19.508], [4.062, 8.983, 19.381], [5.894, 1.207, 21.048], [7.788, 10.12, 21.375], [2.463, 3.584, 23.309], [4.21, 3.263, 25.128], [0.717, 8.976, 19.781], [7.708, 0.825, 25.078], [9.45, 0.865, 23.119], [6.016, 5.156, 19.497], [4.24, 5.014, 21.436], [0.715, 3.263, 25.128], [2.458, 0.86, 23.118], [2.454, 6.453, 21.014], [1.902, 6.425, 16.44], [9.359, 1.442, 16.969], [3.035, 1.208, 17.424], [9.575, 10.407, 19.475], [9.424, 2.634, 19.627], [4.688, 2.482, 17.363], [0.713, 9.951, 23.602], [9.461, 8.839, 23.315], [5.958, 0.864, 23.118], [0.709, 0.822, 25.071], [4.212, 4.702, 23.601], [2.459, 6.11, 23.117], [7.673, 2.253, 21.332], [4.833, 2.979, 14.664], [5.963, 7.365, 24.703], [5.956, 6.113, 23.116], [4.162, 3.881, 19.69], [2.337, 4.99, 19.698], [0.671, 7.501, 21.231], [4.213, 0.822, 25.074], [0.295, 3.873, 17.738], [5.964, 8.838, 23.315], [5.826, 2.663, 19.678], [9.45, 6.114, 23.117], [7.688, 3.718, 19.804], [9.497, 1.215, 21.019], [9.462, 3.589, 23.315], [2.463, 2.115, 24.701], [9.398, 6.401, 21.046], [4.212, 6.071, 25.073], [0.565, 4.998, 21.496], [7.694, 5.027, 21.502], [4.277, 7.519, 20.936], [6.229, 1.544, 17.738], [4.165, 7.816, 17.464], [9.331, 7.956, 19.598], [1.061, 0.666, 16.888], [4.333, 5.878, 15.066], [9.713, 10.101, 17.093], [3.602, 6.279, 16.728], [9.59, 9.568, 15.468], [9.349, 6.032, 16.512], [7.392, 2.952, 17.838], [1.842, 8.975, 14.899], [2.162, 2.733, 16.218], [6.654, 0.78, 16.275], [6.275, 3.866, 12.467], [0.821, 2.285, 21.16], [3.957, 4.94, 17.796], [6.165, 8.418, 19.373], [5.331, 4.574, 14.005], [6.902, 10.938, 19.281], [8.163, 9.266, 17.797], [7.815, 9.105, 19.721], [10.173, 3.353, 15.104], [2.374, 7.815, 19.44], [0.362, 2.599, 16.486], [0.421, 8.874, 17.717], [2.568, 2.451, 19.156], [6.777, 4.992, 14.825]]}, "run_times": ["melt and quench of 2 cells with the learned potential PET-MAD, 64 runs (171 atoms): 2,789 to 5,677 s each on 4 vCPUs (AMD EPYC, Intel Xeon).", "r²SCAN relaxation, 128 runs (171 atoms): 146 to 1,477 s each on 16 vCPUs (AMD EPYC, Intel Xeon).", "HSE06 single point, 4 runs (171 atoms): 483 to 1,180 s each on 16 vCPUs (AMD EPYC, Intel Xeon)."]}